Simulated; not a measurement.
{"formula": "ZrMo2O8", "space_group": "P-3m1", "property": "band gap", "method": {"name": "HSE06, without phonons or spin–orbit coupling, but for the values that name the coupling", "program": "dft", "known_error": "In our tests on 35 oxides of early transition metals to which it gave over 4 eV, HSE06's gap was always wider than the measured one, mostly an edge of absorption, by 1.0 eV on average."}, "notes": ["HSE06's band edges were sought on its k-mesh, at points where the ground state's bands lie at or near their edges, and where its own levels pointed to a narrower gap. So a place that symmetry doesn't fix is usually taken from those bands, and is only rough.", "Coordinates of k are in the reciprocal axes of the conventional cell."], "caution": "The crystal's structure or ground state is in some doubt; see the notes after the results.", "structure": {"cell": {"a": 5.923, "c": 5.526}, "sites": [["Zr", "1a", 0, 0, 0], ["Mo", "2d", "1/3", "2/3", 0.3111], ["O", "2d", "1/3", "2/3", 0.6189], ["O", "6i", 0.1677, 0.8323, 0.2109]], "relaxed_in": "r²SCAN+rVV10", "starting_structure": "a calculated one from the Materials Project"}, "values": {"band_gap_eV": 4.62, "gap_type": "indirect", "valence_top_at": "near k = (0, 0.3, 0.15)", "conduction_bottom_at": "Γ", "least_direct_gap_eV": 4.69, "least_direct_gap_at": "Γ", "band_gap_with_spin_orbit_eV": 4.59}, "ground_state": {"method": "r²SCAN+rVV10", "program": "dft", "energy_above_hull_meV_per_atom": 33, "band_gap_eV": 3.61, "magnetic_order": "none"}, "notes_on_the_results": {"notes": ["The gap with spin–orbit coupling is HSE06's, less the 0.03 eV that the coupling takes from the gap in r²SCAN on this structure.", "The remaining notes are on the crystal's structure and ground state.", "The crystal lies 33 meV per atom above another structure of this formula, a measured one (COD 1540280) in space group C2/c."]}, "run_times": {"this_property": ["HSE06 single point with band energies (11 atoms, 48 k-points, bands at 1 k-point): 18 s on 16 vCPUs (AMD EPYC).", "r²SCAN single point, 2 runs (11 atoms): 4 s (4×4×4 k-mesh) and 12 s (336 k-points) on 4 vCPUs (Intel Xeon).", "r²SCAN single point with band energies, 2 runs (11 atoms, 4×4×4 k-mesh): 6 s (bands at 15 k-points) and 10 s (bands at 52 k-points) on 4 vCPUs (Intel Xeon).", "r²SCAN+SOC single point with band energies (11 atoms, 4×4×4 k-mesh, with a search for the band edges): 42 s on 16 vCPUs (AMD EPYC).", "Together these used 18 vCPU-minutes.", "Of these, the runs added for a study of the band edges with spin–orbit coupling used 13 vCPU-minutes."]}}